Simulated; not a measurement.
{"formula": "MnWO3F2", "space_group": "Cmcm", "property": "band gap", "method": {"name": "HSE06, without phonons or spin–orbit coupling, but for the values that name the coupling", "program": "dft", "known_error": "In our tests on 44 magnetic insulators of 3d metals, HSE06 missed the measured gap, mostly an edge of absorption, by 0.7 eV on average, and was usually too wide."}, "notes": ["Whether the gap is direct is judged in the zone of the magnetic cell, which is twice as large as the crystal's primitive cell and folds its bands.", "Excitations within a partly filled d shell can absorb light far below this gap.", "That is with the moments along c, and is only an estimate, since a magnet's band edges may be other states in the two methods.", "The remaining notes are on the crystal's structure and ground state.", "r²SCAN+U can choose the wrong magnetic order, or give one to a crystal that really has none."], "structure": {"cell": {"a": 3.668, "b": 10.369, "c": 9.787}, "sites": [["Mn", "4a", 0, 0, 0], ["W", "4c", 0, 0.2737, 0.25], ["O", "4c", 0, 0.8194, 0.25], ["O", "8f", 0, 0.1667, 0.112], ["F", "8f", 0, 0.4331, 0.111]], "relaxed_in": "r²SCAN+U (U = 1.7 eV on Mn and 3 eV on W)", "starting_structure": "a calculated one from the Open Quantum Materials Database"}, "values": {"band_gap_eV": 3.7, "gap_type": "direct", "least_direct_gap_eV": 3.7, "band_gap_with_spin_orbit_eV": 3.67, "sizes_of_the_largest_moments_within_atomic_spheres_μB": {"Mn": 4.18}}, "ground_state": {"method": "r²SCAN+U", "program": "dft", "energy_above_hull_meV_per_atom": 0, "band_gap_eV": 2.81, "band_gap_with_spin_orbit_eV": 2.78, "magnetic_order": "antiferromagnetic"}, "notes_on_the_results": {"notes": ["The gap with spin–orbit coupling is HSE06's, less the 0.03 eV that the coupling takes from the gap in r²SCAN+U on this structure.", "The remaining notes are on the crystal's structure and ground state.", "The crystal's relaxation began in space group P2_1/m with 14 atoms in the primitive cell, and ended within 0.03 Å of the higher symmetry of space group Cmcm."]}, "run_times": {"this_property": ["HSE06 single point with band energies (28 atoms, 24 k-points, bands at 5 k-points, spin-polarised): 97 s on 16 vCPUs (AMD EPYC)."]}}